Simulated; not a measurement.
{"formula": "Mg2Ag", "space_group": "P-62m", "property": "optical response and colour of a metal", "method": {"name": "r²SCAN", "program": "dft", "known_error": "In our tests on 21 metals, its reflectance near 633 nm missed the measured one by 4 percentage points in the median, but by 19 to 28 in copper, TiN and AuAl₂, and in an earlier test by 38 in VN."}, "notes": ["The spectrum is that of independent particles, without local fields or spin–orbit coupling. The free electrons' damping isn't calculated, but taken as 0.1 eV. The transitions between bands are smeared by 0.1 eV, and their lifetimes, which would smooth peaks and dips, are left out.", "A reflectance is a flat surface's at normal incidence, and the colour is that of its mirror reflection in daylight. They and ε are means over polarisations. The film is free-standing and has that mean ε, and the sunlight is AM1.5G. The sphere is far smaller than the wavelength, and a value for a range is a mean over photon energy. The dip is the lowest clear local minimum from 390 to 750 nm, and its place is only rough.", "r²SCAN puts the filled d bands of Ag too high, so any transitions from them begin too low, in a true metal by some tenths of an eV.", "The lowest plasmon is taken as the first energy at which ε₁ rises through zero with an ε₂ under 2, or under 5 if that zero is sharp. The strongest peak of energy loss can lie far higher. Over 8 eV ε₁ often grazes zero, so the plasmon can be many eV wide, and another zero could have counted. Its energy hasn't been tested against measurement."], "structure": {"cell": {"a": 8.029, "c": 3.148}, "sites": [["Mg", "3f", 0.3772, 0, 0], ["Mg", "3g", 0.7125, 0, 0.5], ["Ag", "1a", 0, 0, 0], ["Ag", "2d", "1/3", "2/3", 0.5]], "relaxed_in": "r²SCAN", "starting_structure": "a calculated one from the Alexandria database"}, "values": {"unscreened_plasma_energy_of_free_electrons_eV": 6.46, "least_unscreened_plasma_energy_over_polarisations_eV": 5.63, "polarisation_of_plasmon_and_onset": "across c", "lowest_plasmon_eV": 9.73, "interband_onset_eV": null, "reflectance_percent": {"450 nm": 84, "550 nm": 82, "633 nm": 76, "650 nm": 74}, "permittivity_at_633_nm": {"ε1": -20, "ε2": 25}, "dip_in_reflectance": {"wavelength_nm": 720, "reflectance_percent": 70}, "interband_ε2": {"0.5 eV": 104, "0.75 eV": 61, "1 eV": 39, "1.25 eV": 24, "1.5 eV": 18, "2 eV": 24, "3 eV": 4.1, "5 eV": 1.3}, "plasmonic_quality_−ε1/ε2_at_633_nm": 0.81, "colour_CIELAB": {"L*": 92, "a*": -2, "b*": -2, "C*": 3}, "sunlight_absorbed_by_an_opaque_piece_percent": 18, "daylight_through_a_10_nm_film_percent": 18, "width_of_hyperbolic_range_eV": 0.0, "absorption_of_a_small_sphere_in_water_um2_per_um3": {"400 to 700 nm": 8.3, "700 to 1350 nm": 3.1}, "mean_interband_ε2_from_800_to_2500_nm": 44}, "ground_state": {"method": "r²SCAN", "program": "dft", "energy_above_hull_meV_per_atom": 19, "magnetic_order": "none"}, "notes_on_the_results": {"notes": ["The free electrons' plasma energy is 6.46 eV (6.8 across c and 5.6 along c). The plasmon is given for light polarised across c, where the crystal conducts best. With the transitions between bands, the lowest plasmon lies at 9.73 eV, where that polarisation's ε₁ rises through zero and ε₂, with the free electrons' part, is 0.68.", "Up to 8 eV, the mean ε₂ of the transitions between bands has local peaks of 25 at 1.9 eV and 1.6 at 5.4 eV. For light polarised across c, the ε₂ of the transitions between bands is already over 1 at 0.3 eV, the lowest energy that is looked at, so no onset is given. A clear window, in which it stays under 1 just above the plasmon, is looked for only where the plasmon lies under 5 eV.", "At 633 nm, by axis, ε is −16 + 30i across c and −28 + 14i along c. Depending on the polarisation, it reflects 71% across c and 85% along c, a contrast of 14 points.", "Between 0.5 and 5 eV, a small sphere of it in water absorbs with its most prominent peak at 4.68 eV, where its cross-section for each volume is 386 μm² per μm³ and ε is −3.5 + 1.3i. The sphere's plasmon needs ε₁ near −3.5 and a small ε₂.", "The remaining notes are on the crystal's structure and ground state.", "The crystal lies 19 meV per atom above another structure of this formula, one from Alexandria in space group Fd-3m."]}, "run_times": {"this_property": ["r²SCAN single point with independent-particle optics (9 atoms, 504 k-points, 111 bands, k·p interpolation between the k-points): 2.2 min on 4 vCPUs (Intel Xeon)."]}}